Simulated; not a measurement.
{"material": "amorphous Si₅₈La₂₅Al₁₇ oxynitride with 45% N", "nominal_atomic_percent": {"Al": 6.91, "La": 10.16, "N": 26.72, "O": 32.65, "Si": 23.57}, "how_its_cells_were_made": "The learned potential PET-MAD-S 1.6 cooled 6 melts of about 100 atoms (starting temperature 3800 to 4200 K) at 84 to 93 K/ps, with its pressure corrected to DFT's, to 45% of their starting temperature, and then to 300 K in a few ps. VASP, in r²SCAN+rVV10 without spin, then relaxed each glass's atoms and volume at 0 K. Springs kept the hot anions from pairing. So fast a quench leaves more disorder than a real glass has, and the composition may really crystallise or unmix.", "cell": "Number 1 of 6. One cell's values scatter about the glass's.", "atoms_in_the_cell": {"Al": 7, "La": 10, "N": 27, "O": 33, "Si": 24}, "structure": {"method": "A learned potential's quench, last relaxed in r²SCAN+rVV10 by our DFT code.", "cubic_cell_side_angstrom": 10.926, "positions_angstrom": {"Al": [[6.39, 2.12, 9.46], [6.26, 9.06, 6.69], [0.27, 9.78, 2.53], [8.18, 0.75, 6.88], [7.93, 3.71, 7.53], [1.86, 7.32, 7.05], [10.15, 6.07, 7.39]], "La": [[7.54, 4.54, 0.25], [9.58, 9.07, 8.26], [4.57, 6.04, 5.21], [2.0, 10.5, 5.12], [3.82, 6.14, 1.33], [1.41, 10.9, 10.59], [8.03, 10.56, 0.65], [5.3, 1.46, 5.54], [0.8, 2.6, 6.94], [0.04, 6.71, 0.9]], "N": [[7.33, 5.52, 3.38], [4.68, 8.67, 7.56], [3.42, 0.35, 6.92], [4.09, 10.39, 3.53], [1.17, 4.38, 9.5], [6.44, 6.63, 0.88], [9.57, 10.35, 3.21], [10.36, 10.01, 6.05], [1.52, 0.36, 2.5], [3.49, 3.93, 0.16], [3.81, 2.05, 2.32], [9.43, 4.74, 1.89], [8.52, 7.56, 2.51], [7.79, 1.03, 9.74], [4.73, 8.17, 10.34], [5.44, 7.67, 3.34], [2.33, 2.05, 8.94], [1.36, 2.13, 0.48], [1.33, 3.31, 3.11], [0.51, 8.59, 3.95], [3.21, 6.45, 8.26], [2.39, 7.01, 5.3], [9.78, 4.26, 7.7], [10.77, 5.95, 3.75], [0.6, 6.78, 8.38], [3.63, 10.52, 9.34], [6.15, 6.68, 8.93]], "O": [[9.61, 5.36, 10.22], [6.55, 7.38, 6.32], [5.82, 3.51, 4.57], [10.11, 2.0, 2.07], [10.1, 10.87, 9.92], [8.39, 0.81, 5.16], [5.86, 10.45, 0.29], [2.07, 6.6, 10.74], [7.68, 2.88, 2.67], [9.78, 3.53, 4.23], [1.97, 6.88, 2.5], [3.42, 10.33, 0.94], [7.21, 3.67, 9.15], [5.83, 9.87, 5.23], [1.01, 4.36, 5.62], [3.58, 4.67, 3.56], [5.07, 1.84, 8.36], [7.57, 10.06, 7.35], [8.63, 6.9, 7.87], [5.54, 4.12, 1.94], [9.69, 1.2, 7.74], [7.01, 5.01, 6.82], [0.17, 9.09, 0.93], [1.99, 9.1, 7.43], [7.24, 2.2, 6.96], [8.63, 8.45, 4.89], [0.22, 1.21, 4.93], [7.76, 8.56, 10.24], [5.74, 2.36, 0.17], [10.01, 2.71, 9.88], [6.97, 9.75, 2.97], [10.56, 7.3, 6.18], [3.14, 2.3, 4.95]], "Si": [[9.36, 1.31, 9.35], [4.56, 3.0, 1.06], [3.01, 3.14, 3.55], [9.84, 0.23, 4.79], [0.33, 4.29, 4.17], [10.26, 8.56, 5.23], [3.63, 1.15, 8.45], [0.86, 2.01, 2.07], [5.45, 9.37, 3.7], [6.8, 6.97, 2.51], [1.84, 5.99, 9.23], [4.5, 9.85, 10.68], [9.08, 5.93, 3.11], [8.43, 9.07, 3.4], [6.45, 7.61, 10.41], [7.1, 6.44, 7.52], [2.16, 3.15, 10.3], [4.56, 7.4, 8.72], [9.28, 3.25, 2.69], [3.31, 0.34, 2.32], [10.36, 4.23, 9.34], [3.45, 9.77, 7.77], [1.31, 7.06, 3.98], [6.56, 3.97, 3.26]]}}, "density": {"method": "The volume that VASP's r²SCAN+rVV10 gave after the learned potential's quench.", "known_error": "It was 4% from the measured density (root mean square) in 45 oxide glasses and dense films.", "g_per_cm3": 4.02}, "thermal_conductivity": {"method": "Calculated by the harmonic theory of Allen and Feldman, in r²SCAN+rVV10 without spin, by our plane-wave PAW DFT code. That relaxed the cell's atoms again at its volume, to 0.003 eV/Å, and found its force constants by perturbation theory, at 500 eV and Γ. They were interpolated to 4×4×4 wavevectors, with the long-ranged forces of the Born charges. A mode's diffusivity sums its couplings to the others by the heat flux, and we gave that sum's delta function a Gaussian's standard deviation of 1.5 meV, which is four spacings of the lower half of the modes. The modes have Bose–Einstein statistics, and the structure is frozen at every temperature. Anharmonicity, the long free paths of sound waves, any electrons' heat and a film's interfaces are left out.", "known_error": "It usually reads low, and it failed its check on films. For about 55 bulk oxide glasses at room temperature, it gave a median 0.8 of the measured value, and 0.65 to 1.1 for eight in ten. About a quarter of those were measured as diffusivities, which we multiplied by our own heat capacities. For 19 oxide and nitride films the median was 0.8 too, but that range was 0.5 to 1.6, and it predicted the changes between one laboratory's films no better than assuming none. In–Zn and In–Ga–Zn oxides read 0.45 to 0.75, and no oxide of Hf or Zr could be checked. Other temperatures are nearly unchecked, and the cold values can be much lower still, as Si₃N₄'s was at 100 K.", "at_300_k_w_per_m_k": 0.827, "along_x_y_and_z_at_300_k_w_per_m_k": [0.917, 0.851, 0.715], "by_temperature_w_per_m_k": {"100 K": 0.358, "150 K": 0.529, "200 K": 0.658, "250 K": 0.755, "300 K": 0.827, "400 K": 0.925, "500 K": 0.984, "600 K": 1.02}}, "dielectric_response": {"method": "Perturbation theory in r²SCAN+rVV10 by our DFT code, on a shifted 2×2×2 mesh, with the ions' part from the harmonic modes at Γ. One soft mode can dominate that part in a cell.", "known_error": "These weren't themselves checked against measurements. In 356 oxide cells both constants were a median 2% above those of a method in VASP, whose static constant erred by about 25% against measured oxides. That one was 1.6 to 1.8 times too high for five of nine films with much La or Zr, and only 0.4 to 0.6 of the four highest measured constants, those of Nb₂O₅, SrTa₂O₆, LaLuO₃ and a bismuth borate.", "electronic_dielectric_constant": 3.74, "static_dielectric_constant": 12.8, "mean_born_charges_e": {"Al": 2.76, "La": 4.03, "N": -2.44, "O": -2.09, "Si": 3.13}}, "run_times": ["r²SCAN+rVV10 relaxation, perturbation theory with a field and Allen–Feldman sums in our DFT code (101 atoms): 420 s on 16 vCPUs (AMD EPYC)."]}